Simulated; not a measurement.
{"formula": "La12YSn3", "space_group": "P4/mmm", "property": "magnetic ground state among collinear orders", "method": {"name": "r²SCAN", "program": "dft", "known_error": "On metals with no moment on V to Ni or in an f shell in our tests, it told rightly whether a magnet has a net moment or is an antiferromagnet in 4 of 7, gave moments to 7 of 18 that have no magnetic order, and made weak magnets' moments several times too large. Its competing phases and elements may have used any of our builds. Put on one zero, their energies agreed within 0.13 meV per atom in nine of ten, but about one magnetic run in fifty ended in another state."}, "notes": ["The moments are spins alone, and a site's is that within a sphere whose radius is about 0.4 of its atom's shortest bond.", "A label such as La2 counts that element's sites, in the structure's order.", "r²SCAN can give a metal moments that are too large, or that the real one lacks, and can choose the wrong order."], "caution": "Some of these results are doubtful; see the notes after them.", "structure": {"cell": {"a": 5.088, "c": 20.6}, "sites": [["La", "1a", 0, 0, 0], ["La", "1b", 0, 0, 0.5], ["La", "2g", 0, 0, 0.2555], ["La", "4i", 0, 0.5, 0.1324], ["La", "4i", 0, 0.5, 0.3784], ["Y", "1c", 0.5, 0.5, 0], ["Sn", "1d", 0.5, 0.5, 0.5], ["Sn", "2h", 0.5, 0.5, 0.2561]], "relaxed_in": "r²SCAN", "starting_structure": "a calculated one from the Alexandria database"}, "values": {"magnetic_order": "antiferromagnetic", "kind_of_order_is_decided_in_this_method": true, "net_moment_μB_per_formula_unit": 0.0, "site_moments_μB": {"La2": [0.32, -0.32], "La3": [0.29, -0.29], "La4": [0.11, -0.11], "La5": [0.09, -0.09], "Sn1": [0.04, -0.04], "Sn2": [0.04, -0.04]}, "list_of_orders": [{"order": "the ground state's order (spins opposed in all of the La2–La3 pairs at 5.04 Å)", "energy_meV_per_magnetic_atom": -18.7}, {"order": "parallel spins (0.3 μB on only 1/3 of the La)", "energy_meV_per_magnetic_atom": 0}, {"order": "no moments", "energy_meV_per_magnetic_atom": 13.3}]}, "ground_state": {"method": "r²SCAN", "program": "dft", "energy_above_hull_meV_per_atom": 29}, "notes_on_the_results": {"notes": ["By their coarse meshes of k-points, the list's energies can be several meV off.", "Spins are opposed in all of the La2–La3 pairs at 5.04 Å and in none of the La2–La2 pairs at 5.09 Å. The spins form alternating (001) layers, 5.0 to 10.5 Å apart.", "This is the lowest state found from seven collinear starts. The list's distances and energies, per magnetic atom, are from rougher runs with fewer k-points, on the structure relaxed from parallel spins. With the two compared states relaxed and with the full k-points, this state lies 23 meV per magnetic atom below the state without moments. The atoms that count as magnetic here are 1/4 of the La.", "Its bands and formation energy have no values with spin–orbit coupling, since the further runs for that didn't find the crystal's magnetic state again.", "The sizes of their spin moments in μB with the coupling, and in brackets without it, are: La 0.00 to 0.34 (0.00 to 0.35)."]}}